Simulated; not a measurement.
{"formula": "CaCuAs", "space_group": "P6_3/mmc", "property": "point defect", "of": {"defect": "interstitial Ca"}, "method": {"name": "HSE06 supercell at one k-point, with the atoms held where r²SCAN left them after a search in PBEsol, and corrected for its size", "program": "VASP 6.6.1, with our DFT code for the band gap and the permittivities, our DFT code for the step to the valence-band top, and pydefect 0.10.1 for the correction", "known_error": "This sort of defect wasn't checked systematically, but donors' levels deeper than 0.1 eV were 0.3 eV from measured ones on average, and anion vacancies' 0.5 eV. Any check of this hybrid's levels against measurement, here or in the notes, used r²SCAN's step from the supercell's highest filled level to the valence-band top. None was repeated with the hybrid's own step, which is used here. That step is calculated in our DFT code, and is taken to be the same in VASP."}, "notes": ["Charges from +2 to 0 were calculated, in a supercell of 48 atoms whose images lie 10.7 Å apart. There, at one mean-value k-point, away from Γ, VASP relaxed twelve defect structures with PBEsol, and then, with r²SCAN, the best at each charge that the defect held. A relaxation stops, often at its first step in the second functional, once it is predicted to gain under 4 meV more in the first or 8 meV in the second, and that gain is counted. One that runs out of steps may have up to 50 meV left. The size correction (after Kumagai and Oba) uses a static permittivity of 20 to 22 by axis.", "Only its likeliest places were calculated, so a lower one may have been missed. Only the nearest neighbours are listed, so longer bonds may be left out."], "caution": "Some of these results are doubtful; see the notes after them.", "structure": {"cell": {"a": 4.158, "c": 7.945}, "sites": [["Ca", "2a", 0, 0, 0], ["Cu", "2c", "1/3", "2/3", 0.25], ["As", "2d", "1/3", "2/3", 0.75]], "relaxed_in": "r²SCAN", "starting_structure": "a calculated one from the Materials Project"}, "values": {"host_band_gap_eV": 0.52, "stable_charges": [2, 1, 0], "further_charges_may_be_stable": true, "transition_levels": [{"charges": "+2/+1", "above_valence_band_eV": null, "below_conduction_band_eV": null}, {"charges": "+1/0", "above_valence_band_eV": null, "below_conduction_band_eV": null}]}, "ground_state": {"method": "r²SCAN", "program": "our DFT code", "energy_above_hull_meV_per_atom": 0, "magnetic_order": "none"}, "notes_on_the_results": {"notes": ["VASP then ran HSE06 on four of the defect's structures and on the perfect cell, with the atoms held. Those are the states that were stable in r²SCAN or might become so, and the hybrid hasn't tested any other charge. The valence-band top is the perfect cell's highest level, moved by HSE06's own step from its k-point to the true top, and the gap of 0.5 eV is HSE06's by our DFT code. The step from the perfect cell's highest filled level to the valence-band top is 0.70 eV, by two HSE06 runs in our DFT code on r²SCAN's structures: the perfect supercell at its one k-point, and the crystal's own cell on a k-mesh. Having only one k-point shifts that level, usually downwards through the exact exchange, and counting the step from it cancels that error.", "A carrier is widely spread in the hybrid. In so small a cell its exchange with itself and the size correction then make its level too deep, so that isn't settled.", "As the Fermi level rises through the gap, the defect's charge goes from +2 to +1, then 0. (+2/+1) isn't settled, and came out 0.16 eV above the valence-band top and 0.36 eV below the conduction-band bottom. (+1/0) isn't settled, and came out 0.37 eV above the valence-band top and 0.15 eV below the conduction-band bottom. No negative state was found to be stable in the gap.", "At a charge of +2, it has 1 Cu at 2.64 Å, 4 As at 2.75 to 2.79 Å and 3 Ca at 2.95 Å, and one Cu atom has moved 1.4 Å away from it. At a charge of +1, with one unpaired electron and 47% of the atoms' spin on six Ca and one Cu, it has 1 Cu at 2.66 Å, 4 As at 2.77 to 2.80 Å and 3 Ca at 2.90 to 2.93 Å, and one Cu atom has moved 1.4 Å away from it. At a charge of 0, it has 1 Cu at 2.67 Å, 4 As at 2.77 to 2.83 Å and 3 Ca at 2.89 Å, and one Cu atom has moved 1.4 Å away from it.", "At a charge of +1 and 0 a carrier has a wide orbital, which in so small a cell gains up to 0.14 eV too much by exchange with itself, so it may be bound that much less.", "No run was made at a negative charge, since the search stops where PBEsol shows no level of the defect's own for more electrons, so such a state isn't ruled out. That near the valence-band top, and at so high a charge, (+2/+1) may not lie in the gap at all, given the error of the correction for the cell's size. At charges of +2 and 0, four of the structures began with this Ca exchanged with a nearby Cu. Low-lying results were relaxed at neighbouring charges too. The promising ones were relaxed with r²SCAN too, and were to count only where they lay over 0.05 eV below the best other structure. At +2 the hybrid was run both on the best of those structures and on the best other one, and took the lower by its own energies. None of those structures led to a form of this defect that holds its charge and is clearly lower than the states that are given. Once this Ca has the site of one Cu, and that atom lies about 3.4 Å away or more, the two are taken as separate defects, and aren't counted here. Those may together cost less.", "The remaining notes are on the crystal's structure and ground state.", "In r²SCAN, a gap as narrow as this crystal's is often half the real one, or less."]}, "run_times": {"this_property": ["Our DFT code, r²SCAN single point (6 atoms, 108 k-points): 4 s on 4 vCPUs (AMD EPYC).", "Our DFT code, HSE06 single point with band energies (6 atoms, 196 k-points, bands at 2 k-points): 40 s on 16 vCPUs (AMD EPYC).", "Our DFT code, r²SCAN single point with band energies (6 atoms, 196 k-points, bands at 4 k-points): 6 s on 4 vCPUs (AMD EPYC).", "Our DFT code, r²SCAN DFPT Γ-point phonons, permittivity and Born charges with their ground state (6 atoms, 256 k-points, further k-points of its own for the field's response): 41 s on 16 vCPUs (AMD EPYC).", "pydefect, finite-size charge corrections, 14 runs: 2 to 4 s each on 4 vCPUs, summing to 38 s.", "Our DFT code, HSE06 single point of the perfect supercell for the step to the valence-band top (48 atoms, 1 k-point): 10 s on 16 vCPUs (Intel Xeon).", "Our DFT code, HSE06 single point with band edges for the step to the valence-band top (6 atoms, 196 k-points): 7 s on 16 vCPUs (Intel Xeon).", "Its runs, timed or not, include those on the perfect crystal, and the semilocal search for the defect's structures."]}}